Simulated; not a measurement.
{"material": "C2/m Hf₂Te(100) on Imm2 Cu₂SnTe₃(121)", "family": "joints between two conductors", "design": {"substrate": "Cu2SnTe3", "film": "Hf2Te", "fit": 1}, "method": "One abrupt interface between two stoichiometric slabs in vacuum, at 0 K, with the film strained to the substrate. Indices are on the axes of each space group's standard setting. Each crystal was relaxed beforehand in r²SCAN+rVV10 in VASP. The learned potential PET-MAD ranked its faces and endings, and with D3 chose the arrangement, and but for magnetic metals and some other magnets set the film's thinning and inner displacements and each slab's far face, which DFT holds as they are. r²SCAN+rVV10 in our DFT code (PAW, 480 eV, dipole correction) relaxed up to 6 Å on each side of the interface, and the same atoms of each slab alone, for up to three pairs of endings. The values are those of the pair with the highest work of separation less the cost of its two cuts, which is the potential's less what the bare slabs gain in DFT.", "check_against_measurements": {"summary": "The works were compared with published values for 30 pairs. The 6 pairs of solid elements, whose values rest on estimated surface energies, were 0.27 J/m² off (root mean square), but the 24 of a metal on a carbide, nitride or boride, mostly measured as liquid drops and then raised by 28% (the median by which the solid metals' calculated surface energies exceed their liquids' measured surface tensions), were 1.3 J/m² too high on average, and their differences hardly beat predicting none (1.15 against 1.26 J/m²). The work functions of 41 faces, nearly all of elements, were 0.31 eV off, and 0.11 eV too low on average. Works between other compounds, and the distance, are unchecked. About a fifth of the library was added after this comparison: most of its magnets, ordered alloys and semimetals, every crystal of over 24 atoms, and those with Pr, Nd or a noble gas.", "properties": {"work of separation": {"bar": "missed, with an error in a change of 1.18 J/m², against a bar of 0.45 and 1.44 for predicting no change", "least_change_taken_as_resolved": "1.45 J/m²"}, "contact potential": {"bar": "missed, with an error in a change of 0.41 eV, against a bar of 0.30 and 0.82 for predicting no change", "least_change_taken_as_resolved": "0.45 eV"}}}, "warnings": ["Nothing tests how far the two crystals would react in time, or whether this interface could be grown. Other faces, endings or oxygen contents can give very different values."], "caution": "Some of these results are doubtful; see the notes after them.", "substrate": {"formula": "Cu2SnTe3", "space_group": "Imm2", "lattice_lengths_A": [4.349, 12.919, 6.039], "face": "(121)", "cells_in_the_ending": 1, "outer_planes_before_relaxing": "Te, Sn at 0.3 Å, Te at 0.9 Å, Cu at 1.3 Å", "on_the_relaxed_bare_face": "each element's outermost atom lies at a depth of 0.0 Å for Te, 0.1 Å for Sn and 2.0 Å for Cu", "bare_work_function_eV": 4.9}, "film": {"formula": "Hf2Te", "space_group": "C2/m", "lattice_lengths_A": [15.157, 3.735, 10.036], "face": "(100)", "cells_in_the_ending": 1, "outer_planes_before_relaxing": "Hf₂Te, Te at 0.8 Å, Hf at 2.1 Å, Hf₂ at 2.5 Å", "on_the_relaxed_bare_face": "each element's outermost atom lies at a depth of 0.0 Å for Te and 0.3 Å for Hf", "note": "The lattice lengths are the unstrained crystal's, and the bare levels the strained film's.", "bare_work_function_eV": 4.1}, "fit": "3 cells of Hf₂Te(100) on 2 of Cu₂SnTe₃(121), with [001] along [3-1-1], in 109.6 Å² and 120 atoms; the film is strained by +1.2% and −3.7% in the plane and +0.4% along its normal", "values": {"work_of_separation_J_per_m2": 1.33, "shortest_distance_across_A": 2.82, "contact_potential_eV": -0.8}, "standard_errors": {}, "definitions": {"work_of_separation_J_per_m2": "The energy to part the interface into two relaxed slabs, with the film still strained.", "shortest_distance_across_A": "The shortest distance between an atom of the substrate and one of the film.", "contact_potential_eV": "The film's work function less the substrate's, on the bare faces that join."}, "search": ["the learned potential PET-MAD, with D3's dispersion, relaxed 32 placings, and has a work of separation of 1.36 J/m² for this one", "Cu₂SnTe₃ ends, before relaxing and in one cell of its face, in Te, Sn at 0.3 Å, Te at 0.9 Å, Cu at 1.3 Å", "Hf₂Te ends, before relaxing and in one cell of its face, in Hf₂Te, Te at 0.8 Å, Hf at 2.1 Å, Hf₂ at 2.5 Å"], "other_endings": [], "bonding": "shortest distance across 2.82 Å (Hf–Te, the film's atom first); contacts within 1.17 times their covalent radii and 0.7 Å of both atoms' shortest: Hf–Te 6.4 per nm² at 2.82–3.04 Å, Hf–Sn 1.8 per nm² at 2.98–3.01 Å", "structure": {"cell_A": [[-6.263, 7.361, 0.0], [-8.621, -7.361, 0.0], [0.0, 0.0, 40.32]], "symbols": "Cu Te Cu Te Sn Te Cu Te Cu Te Sn Te Cu Te Cu Te Sn Te Cu Te Cu Te Sn Te Cu Te Cu Te Sn Te Cu Te Cu Te Sn Te Cu Te Cu Te Sn Te Cu Te Cu Te Sn Te Te Hf Hf Te Hf Hf Hf Hf Te Hf Hf Te Te Hf Hf Te Hf Hf Hf Hf Te Hf Hf Te Te Hf Hf Te Hf Hf Hf Hf Te Hf Hf Te Te Hf Hf Te Hf Hf Hf Hf Te Hf Hf Te Te Hf Hf Te Hf Hf Hf Hf Te Hf Hf Te Te Hf Hf Te Hf Hf Hf Hf Te Hf Hf Te", "substrate_atoms": 48, "positions_from_the_learned_potential_A": [[-12.97, 1.6, 8.43], [-6.19, 3.48, 6.9], [-4.08, 3.56, 8.37], [-11.34, -1.76, 7.95], [-8.75, -2.33, 8.73], [-8.69, -7.23, 9.05], [-12.51, -0.45, 9.86], [-3.6, 1.75, 10.15], [-9.77, -5.95, 10.94], [-8.87, -3.59, 11.31], [-4.95, 3.44, 11.93], [-12.34, -1.46, 12.25], [-9.98, -2.05, 13.05], [-1.22, 0.12, 13.1], [-13.7, -0.08, 13.89], [-5.23, 2.01, 14.45], [-2.44, 1.67, 15.06], [-9.63, -3.32, 15.27], [-6.48, 3.71, 15.92], [-5.08, 5.82, 15.96], [-11.36, -2.06, 16.48], [-2.52, 0.4, 17.53], [-8.06, 0.69, 17.79], [-7.08, 3.85, 18.6], [-5.52, 1.6, 8.43], [-7.37, -3.88, 6.9], [-5.26, -3.81, 8.37], [-3.9, -1.76, 7.95], [-7.57, 5.03, 8.73], [-7.51, 0.14, 9.05], [-5.07, -0.45, 9.86], [-11.04, 1.75, 10.15], [-8.59, 1.42, 10.94], [-7.7, 3.77, 11.31], [-6.13, -3.92, 11.93], [-4.9, -1.46, 12.25], [-2.54, -2.05, 13.05], [-8.61, 0.13, 13.15], [-6.27, -0.35, 14.1], [-6.22, -5.29, 14.45], [-9.74, 1.45, 15.37], [-8.88, 4.12, 15.25], [-7.26, -3.75, 16.21], [-6.36, -1.36, 16.45], [-3.85, -1.54, 16.64], [-10.7, -0.72, 18.52], [-14.6, -0.28, 18.29], [-7.0, -5.14, 18.38], [-9.83, 4.3, 33.42], [-6.98, 3.86, 33.3], [-6.95, 0.92, 33.03], [-4.12, 0.5, 32.64], [-2.49, -1.41, 31.28], [-8.59, 2.85, 30.94], [-5.72, 2.38, 30.74], [-5.56, -0.72, 30.41], [-3.91, -2.66, 29.06], [-7.39, 4.36, 28.4], [-7.35, 1.37, 28.36], [-4.48, 0.93, 28.27], [-11.25, 3.03, 25.79], [-8.38, 2.58, 25.71], [-8.33, -0.4, 25.67], [-5.54, -0.74, 24.96], [-3.89, -2.7, 23.67], [-10.04, 1.59, 23.24], [-7.17, 1.11, 23.12], [-4.12, 0.5, 22.78], [-2.5, -1.45, 21.44], [-8.81, 3.07, 20.83], [-5.85, 2.54, 20.73], [-5.93, -0.32, 20.63], [-6.95, 6.75, 33.42], [-12.73, -1.04, 33.3], [-4.08, 3.37, 33.03], [-9.86, -4.4, 32.64], [-8.24, -6.32, 31.28], [-5.72, 5.3, 30.94], [-11.46, -2.53, 30.74], [-2.68, 1.74, 30.41], [-1.04, -0.2, 29.06], [-13.14, -0.55, 28.4], [-4.48, 3.83, 28.36], [-10.22, -3.98, 28.27], [-8.37, 5.48, 25.79], [-5.5, 5.03, 25.71], [-5.46, 2.05, 25.67], [-2.69, 1.7, 24.98], [-1.06, -0.27, 23.69], [-7.16, 4.03, 23.28], [-4.27, 3.61, 23.16], [-9.89, -4.41, 22.83], [-8.29, -6.35, 21.56], [-5.99, 5.57, 20.85], [-11.64, -2.31, 20.72], [-3.04, 2.18, 20.68], [-12.7, 1.84, 33.42], [-9.85, 1.41, 33.3], [-9.82, -1.54, 33.03], [-6.99, -1.95, 32.64], [-5.36, -3.87, 31.28], [-11.47, 0.39, 30.94], [-8.59, -0.07, 30.74], [-8.43, -3.17, 30.41], [-6.78, -5.11, 29.06], [-10.27, 1.91, 28.4], [-10.22, -1.08, 28.36], [-7.35, -1.52, 28.27], [-14.12, 0.57, 25.79], [-11.25, 0.13, 25.71], [-11.2, -2.86, 25.67], [-8.41, -3.2, 24.98], [-6.74, -5.12, 23.65], [-12.88, -0.83, 23.26], [-10.0, -1.34, 23.16], [-6.98, -1.96, 22.8], [-5.33, -3.84, 21.44], [-11.85, 0.8, 20.62], [-8.81, 0.07, 20.66], [-8.78, -2.81, 20.74]], "relaxed_positions_A": [[-12.97, 1.6, 8.43], [-6.19, 3.48, 6.9], [-4.08, 3.56, 8.37], [-11.34, -1.76, 7.95], [-8.75, -2.33, 8.73], [-8.69, -7.23, 9.05], [-12.51, -0.45, 9.86], [-3.6, 1.75, 10.15], [-9.77, -5.95, 10.94], [-8.87, -3.59, 11.31], [-4.95, 3.44, 11.93], [-12.34, -1.46, 12.25], [-9.98, -2.05, 13.05], [-1.21, 0.11, 13.09], [-13.7, -0.06, 13.88], [-5.25, 2.0, 14.44], [-2.44, 1.69, 15.03], [-9.64, -3.28, 15.27], [-6.46, 3.7, 15.94], [-5.08, 5.83, 15.94], [-11.39, -2.07, 16.49], [-2.49, 0.42, 17.52], [-8.15, 0.72, 17.86], [-7.06, 3.8, 18.59], [-5.52, 1.6, 8.43], [-7.37, -3.88, 6.9], [-5.26, -3.81, 8.37], [-3.9, -1.76, 7.95], [-7.57, 5.03, 8.73], [-7.51, 0.14, 9.05], [-5.07, -0.45, 9.86], [-11.04, 1.75, 10.15], [-8.59, 1.42, 10.94], [-7.7, 3.77, 11.31], [-6.13, -3.92, 11.93], [-4.9, -1.46, 12.25], [-2.54, -2.05, 13.05], [-8.63, 0.14, 13.17], [-6.3, -0.37, 14.1], [-6.25, -5.26, 14.45], [-9.78, 1.48, 15.38], [-8.87, 4.14, 15.26], [-7.27, -3.67, 16.2], [-6.33, -1.3, 16.49], [-3.83, -1.5, 16.62], [-10.73, -0.81, 18.56], [-14.59, -0.25, 18.25], [-6.97, -5.13, 18.34], [-9.77, 4.23, 33.41], [-6.93, 3.79, 33.29], [-6.9, 0.85, 33.01], [-4.06, 0.43, 32.63], [-2.43, -1.49, 31.26], [-8.54, 2.77, 30.92], [-5.66, 2.31, 30.72], [-5.5, -0.79, 30.4], [-3.86, -2.73, 29.05], [-7.34, 4.29, 28.38], [-7.3, 1.3, 28.34], [-4.42, 0.86, 28.26], [-11.19, 2.95, 25.78], [-8.32, 2.51, 25.7], [-8.28, -0.47, 25.65], [-5.49, -0.81, 25.01], [-3.87, -2.72, 23.62], [-10.0, 1.55, 23.19], [-7.11, 1.08, 23.17], [-4.08, 0.41, 22.8], [-2.5, -1.47, 21.37], [-8.81, 3.06, 20.76], [-5.82, 2.56, 20.79], [-5.93, -0.31, 20.61], [-6.9, 6.68, 33.41], [-12.67, -1.11, 33.29], [-4.02, 3.3, 33.01], [-9.81, -4.47, 32.63], [-8.18, -6.39, 31.26], [-5.67, 5.23, 30.92], [-11.41, -2.6, 30.72], [-2.63, 1.67, 30.4], [-0.98, -0.28, 29.05], [-13.09, -0.62, 28.38], [-4.42, 3.76, 28.34], [-10.17, -4.05, 28.26], [-8.32, 5.41, 25.78], [-5.45, 4.96, 25.7], [-5.4, 1.98, 25.65], [-2.64, 1.61, 25.03], [-1.06, -0.32, 23.65], [-7.14, 3.99, 23.22], [-4.25, 3.54, 23.24], [-9.86, -4.5, 22.86], [-8.29, -6.38, 21.54], [-5.98, 5.58, 20.8], [-11.67, -2.35, 20.8], [-3.02, 2.15, 20.68], [-12.65, 1.77, 33.41], [-9.8, 1.34, 33.29], [-9.77, -1.61, 33.01], [-6.94, -2.02, 32.63], [-5.31, -3.94, 31.26], [-11.41, 0.32, 30.92], [-8.54, -0.14, 30.72], [-8.38, -3.24, 30.4], [-6.73, -5.18, 29.05], [-10.21, 1.84, 28.38], [-10.17, -1.15, 28.34], [-7.3, -1.6, 28.26], [-14.07, 0.5, 25.78], [-11.2, 0.06, 25.7], [-11.15, -2.93, 25.65], [-8.34, -3.26, 24.98], [-6.7, -5.14, 23.6], [-12.87, -0.88, 23.2], [-9.99, -1.37, 23.21], [-6.89, -1.99, 22.8], [-5.3, -3.84, 21.37], [-11.88, 0.82, 20.59], [-8.82, 0.04, 20.72], [-8.77, -2.85, 20.78]], "largest_force_eV_per_A": 0.028}, "notes_on_the_results": {"warnings": ["Cu₂SnTe₃ has few states at its Fermi level, which its faces, strain or doping can therefore move, and it's calculated without spin–orbit coupling.", "The joined cell has rearranged, moving an atom of Te in Cu₂SnTe₃ by 1.7 Å, and another search could end elsewhere.", "The crystals have begun to react or mix, and the values include that. These atoms have lost at least half of their shortest bonds to their own crystal, and are bonded to the other: 1 Te of Cu₂SnTe₃ (from Sn to Hf)."]}, "run_times": ["structure search with the learned potential PET-MAD and D3 (120 atoms): 161 s on 16 vCPUs (Intel Xeon).", "r²SCAN+rVV10 relaxation of a slab in our DFT code, 3 runs (48 to 120 atoms): 61 to 794 s each on 16 vCPUs (AMD EPYC, Intel Xeon).", "r²SCAN+rVV10 single point of a slab in our DFT code (120 atoms): 981 s on 60 vCPUs (AMD EPYC).", "r²SCAN+rVV10 single point of a slab in our DFT code, 2 runs (48 to 72 atoms): 310 to 545 s each on 16 vCPUs (Intel Xeon)."]}